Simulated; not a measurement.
{"material": "amorphous Ti₀.₉Ga₀.₁O₁.₉₅ on 4H-SiC", "family": "amorphous insulators on GaN and silicon carbide", "design": {"channel": "4H-SiC", "host": "Ti", "guest": "Ga", "share": 0.1, "nitrogen": 0}, "what": "one cell of amorphous Ti₀.₉Ga₀.₁O₁.₉₅", "formula": "Ga4Ti32O70", "method": "Quenched from the melt with the learned potential PET-MAD, which also gave the vibrations, and relaxed with its cell in r²SCAN (our DFT code). The gap with vibrations is from one snapshot, so its difference from the gap at rest is noisy. A gap is at Γ. It passes over one filled level for every 20 anions, and up to as many empty ones that are spread over fewer than ten atoms. Our DFT code is version 0.2.0, and VASP is version 6.6.1, in our patched build r10. PET-MAD gives forces in two ways, as the gradient of its energy and by a quicker direct prediction, which needn't agree with it. This cell was quenched with the gradient, and the glasses in the method's own check against measurements with the direct forces. The optical permittivity is from r²SCAN in VASP.", "check_against_measurements": {"summary": "Barriers for holes were compared with 18 photoemission values from three groups, mostly of simple oxides on GaN. A change of insulator within one group's values was 0.63 eV off, against 1.03 eV for predicting no change, but among the metal oxides alone it was hardly better than predicting no change. Barriers for electrons failed the same check (1.6 eV off, no better than no change), and oxynitrides, the interface's own dipole and the other properties are unchecked.", "properties": {"barrier for holes": {"bar": "missed, with an error in a change of 0.63 eV, where 0.5 was allowed and predicting no change gives 1.03", "least_change_taken_as_resolved": "0.65 eV"}}, "failed": {"barrier for electrons": "an error in a change of 1.63 eV, against a bar of 0.50 and 1.60 for predicting no change"}}, "known_limit": "Against 12 measured cases on GaN and SiC, ten of this method's conduction edges were within about 0.8 eV, as often high as low. MgO's was about 3 eV too low, and that of an oxide of Al and Ti 1.5 eV too high. So a change in the barrier for electrons between insulators was no better than predicting none.", "caveats": ["By our own rule, a cell is partly crystallised if its cations' strongest Bragg peak is over half a perfect crystal's. Glassy ones have 0.15 to 0.4 of it, and some lie between.", "The hybrid's gaps of these glasses can miss those of real films by about 2 eV either way. Silica's is 9.9 eV against a measured 8.9 (Afanas'ev and Stesmans, 2000), and MgO's barriers on GaN are 2.3 eV for holes and 0.1 for electrons, against a measured 1.2 and 2.8 (Supardan and colleagues, 2019)."], "quench_ps": 14.7, "partly_crystallised": false, "density_g_cm3": 3.366, "optical_permittivity_zz": 4.406, "gap_ev": {"r2scan": 3.306, "hse06": 4.502, "dielectric_dependent_pbe0": 5.045, "dielectric_dependent_pbe0_with_vibrations": 4.761}, "cations": {"Ga": {"anions_around": 4.5, "median_bond_angstrom": 1.853}, "Ti": {"anions_around": 5.25, "median_bond_angstrom": 1.894}}, "largest_force_left_ev_angstrom": 0.02, "structure_from_learned_potential": {"lattice_angstrom": [[11.385, 0.0, 0.0], [0.0, 11.385, 0.0], [0.0, 0.0, 11.385]], "sites_fractional": [["Ti", 0.6386, 0.9996, 0.471], ["Ti", 0.7275, 0.4365, 0.6218], ["Ga", 0.0567, 0.4166, 0.0033], ["O", 0.099, 0.3311, 0.1291], ["O", 0.0126, 0.5931, 0.3754], ["Ti", 0.2464, 0.7212, 0.0737], ["O", 0.5892, 0.4231, 0.0225], ["Ti", 0.3756, 0.1198, 0.55], ["O", 0.6102, 0.0941, 0.336], ["O", 0.4022, 0.3087, 0.158], ["O", 0.6004, 0.1793, 0.1399], ["O", 0.8964, 0.1861, 0.6791], ["O", 0.7673, 0.0603, 0.542], ["Ti", 0.6893, 0.4122, 0.8961], ["O", 0.3299, 0.3793, 0.758], ["O", 0.6222, 0.5292, 0.5386], ["O", 0.4891, 0.7031, 0.6407], ["O", 0.8599, 0.7492, 0.33], ["O", 0.4069, 0.4767, 0.4834], ["Ti", 0.5631, 0.5068, 0.3791], ["O", 0.7146, 0.5424, 0.3319], ["Ti", 0.4719, 0.3032, 0.7545], ["O", 0.9099, 0.0605, 0.903], ["O", 0.2691, 0.1182, 0.1638], ["O", 0.467, 0.2409, 0.6127], ["Ti", 0.577, 0.104, 0.9782], ["Ti", 0.2714, 0.5435, 0.8513], ["Ti", 0.4569, 0.4523, 0.0988], ["O", 0.9254, 0.7105, 0.8333], ["Ga", 0.2335, 0.2718, 0.1984], ["Ti", 0.7711, 0.81, 0.1895], ["O", 0.6439, 0.9963, 0.8718], ["O", 0.8535, 0.4975, 0.5419], ["O", 0.8212, 0.4054, 0.7609], ["O", 0.9889, 0.0924, 0.5008], ["O", 0.261, 0.4202, 0.2894], ["Ti", 0.4756, 0.7326, 0.2561], ["O", 0.2299, 0.6814, 0.9199], ["O", 0.3055, 0.0798, 0.6898], ["Ti", 0.8543, 0.2133, 0.4958], ["Ti", 0.1749, 0.0722, 0.7783], ["O", 0.5746, 0.349, 0.3292], ["O", 0.105, 0.8357, 0.3833], ["O", 0.2993, 0.8043, 0.5579], ["Ti", 0.355, 0.6497, 0.5634], ["Ti", 0.8662, 0.649, 0.9741], ["O", 0.4944, 0.0198, 0.5373], ["Ti", 0.9637, 0.2871, 0.2727], ["O", 0.0598, 0.9861, 0.706], ["O", 0.7508, 0.5569, 0.9228], ["Ti", 0.0093, 0.507, 0.5351], ["O", 0.2167, 0.044, 0.926], ["O", 0.6185, 0.7895, 0.2086], ["O", 0.3981, 0.7165, 0.116], ["O", 0.8883, 0.1954, 0.1471], ["Ti", 0.74, 0.1078, 0.2148], ["Ti", 0.6156, 0.7023, 0.5523], ["O", 0.8222, 0.196, 0.3377], ["O", 0.3662, 0.4988, 0.9795], ["O", 0.5964, 0.4126, 0.7596], ["O", 0.1487, 0.4517, 0.8759], ["O", 0.116, 0.2217, 0.3156], ["O", 0.5158, 0.6703, 0.4121], ["Ti", 0.9505, 0.3074, 0.7623], ["O", 0.1683, 0.4693, 0.4815], ["Ti", 0.8824, 0.7542, 0.6897], ["Ti", 0.7894, 0.9492, 0.9083], ["O", 0.4883, 0.5495, 0.232], ["O", 0.1677, 0.6235, 0.1766], ["O", 0.457, 0.0153, 0.0289], ["O", 0.8178, 0.6487, 0.1436], ["O", 0.8088, 0.826, 0.0206], ["Ti", 0.2965, 0.0097, 0.059], ["O", 0.7463, 0.6874, 0.6555], ["Ti", 0.9198, 0.0095, 0.6354], ["Ga", 0.1328, 0.141, 0.4531], ["O", 0.957, 0.3046, 0.9281], ["Ti", 0.9813, 0.7625, 0.44], ["O", 0.3792, 0.2235, 0.3876], ["Ti", 0.1776, 0.5644, 0.3241], ["O", 0.274, 0.6627, 0.3947], ["O", 0.7441, 0.0594, 0.0463], ["O", 0.114, 0.2207, 0.774], ["Ti", 0.3002, 0.3714, 0.4407], ["O", 0.0459, 0.4089, 0.6673], ["O", 0.9796, 0.5543, 0.0144], ["Ti", 0.8558, 0.5761, 0.2802], ["O", 0.9185, 0.8638, 0.5514], ["O", 0.498, 0.2052, 0.8764], ["O", 0.3881, 0.8544, 0.3161], ["O", 0.7295, 0.2579, 0.9307], ["O", 0.2831, 0.5928, 0.6884], ["O", 0.9155, 0.431, 0.2366], ["O", 0.9606, 0.3241, 0.445], ["Ga", 0.1918, 0.3349, 0.6901], ["O", 0.219, 0.8739, 0.1003], ["O", 0.6554, 0.8441, 0.4816], ["Ti", 0.5055, 0.2248, 0.2734], ["O", 0.2499, 0.0282, 0.4566], ["O", 0.2243, 0.2533, 0.548], ["O", 0.7892, 0.9609, 0.247], ["Ti", 0.8588, 0.1822, 0.9899], ["O", 0.8327, 0.9088, 0.7479], ["O", 0.7261, 0.3006, 0.5501], ["Ti", 0.2643, 0.8643, 0.4195], ["O", 0.0015, 0.6661, 0.5862]]}, "structure_after_r2scan": {"lattice_angstrom": [[11.476, -0.054, 0.1], [-0.054, 11.222, 0.101], [0.1, 0.101, 11.228]], "sites_fractional": [["Ti", 0.6365, 0.0007, 0.4806], ["Ti", 0.7406, 0.461, 0.6089], ["Ga", 0.0611, 0.4139, 0.0007], ["O", 0.0986, 0.324, 0.1282], ["O", 0.024, 0.6007, 0.3665], ["Ti", 0.2613, 0.7148, 0.0559], ["O", 0.5714, 0.4273, 0.0146], ["Ti", 0.3752, 0.1195, 0.5544], ["O", 0.6124, 0.0921, 0.3396], ["O", 0.3988, 0.2942, 0.1507], ["O", 0.6069, 0.1848, 0.1413], ["O", 0.8946, 0.1908, 0.6853], ["O", 0.7632, 0.0626, 0.5519], ["Ti", 0.6842, 0.4165, 0.8989], ["O", 0.3392, 0.3783, 0.7656], ["O", 0.6154, 0.5257, 0.5305], ["O", 0.4845, 0.6963, 0.645], ["O", 0.8511, 0.7461, 0.3525], ["O", 0.4007, 0.4745, 0.4786], ["Ti", 0.5549, 0.5075, 0.3722], ["O", 0.6983, 0.5462, 0.3127], ["Ti", 0.4815, 0.3075, 0.7511], ["O", 0.9034, 0.0593, 0.8963], ["O", 0.26, 0.1033, 0.1807], ["O", 0.4712, 0.2403, 0.6103], ["Ti", 0.5775, 0.1054, 0.9818], ["Ti", 0.2745, 0.5466, 0.8413], ["Ti", 0.4431, 0.4509, 0.1025], ["O", 0.9248, 0.7057, 0.8353], ["Ga", 0.2316, 0.2631, 0.1974], ["Ti", 0.7735, 0.8056, 0.1988], ["O", 0.6393, 0.9951, 0.8748], ["O", 0.8479, 0.5128, 0.4874], ["O", 0.8321, 0.4242, 0.7463], ["O", 0.9868, 0.0901, 0.5107], ["O", 0.2676, 0.418, 0.2772], ["Ti", 0.4695, 0.7403, 0.252], ["O", 0.2404, 0.6918, 0.896], ["O", 0.3037, 0.079, 0.6973], ["Ti", 0.85, 0.2121, 0.5063], ["Ti", 0.1739, 0.0742, 0.7881], ["O", 0.5655, 0.3491, 0.3235], ["O", 0.1045, 0.8405, 0.3813], ["O", 0.2971, 0.8012, 0.5522], ["Ti", 0.3578, 0.6497, 0.5515], ["Ti", 0.8731, 0.6473, 0.9857], ["O", 0.4898, 0.0138, 0.5422], ["Ti", 0.9649, 0.2844, 0.2735], ["O", 0.0586, 0.9838, 0.7212], ["O", 0.7571, 0.5518, 0.941], ["Ti", 0.0108, 0.4936, 0.5177], ["O", 0.2194, 0.0567, 0.9383], ["O", 0.6206, 0.7874, 0.2168], ["O", 0.4104, 0.7338, 0.1032], ["O", 0.8892, 0.1942, 0.146], ["Ti", 0.7442, 0.1069, 0.2188], ["Ti", 0.6106, 0.6985, 0.5542], ["O", 0.8273, 0.1954, 0.3427], ["O", 0.3501, 0.5112, 0.9916], ["O", 0.6037, 0.4202, 0.7556], ["O", 0.151, 0.4514, 0.8666], ["O", 0.1164, 0.2254, 0.3243], ["O", 0.5069, 0.6746, 0.4171], ["Ti", 0.9514, 0.3173, 0.76], ["O", 0.1651, 0.4673, 0.4647], ["Ti", 0.8787, 0.7416, 0.6906], ["Ti", 0.7825, 0.9451, 0.9109], ["O", 0.4744, 0.5556, 0.2297], ["O", 0.1788, 0.6146, 0.1571], ["O", 0.4565, 0.0197, 0.0406], ["O", 0.8446, 0.655, 0.1597], ["O", 0.8033, 0.8224, 0.0255], ["Ti", 0.296, 0.0042, 0.068], ["O", 0.7456, 0.6611, 0.6532], ["Ti", 0.9217, 0.0072, 0.6514], ["Ga", 0.1301, 0.1423, 0.4647], ["O", 0.9552, 0.3087, 0.9268], ["Ti", 0.9822, 0.761, 0.4444], ["O", 0.3778, 0.2181, 0.3888], ["Ti", 0.183, 0.566, 0.311], ["O", 0.2803, 0.6669, 0.3778], ["O", 0.7423, 0.0581, 0.0489], ["O", 0.1138, 0.2233, 0.7762], ["Ti", 0.2989, 0.3663, 0.4332], ["O", 0.0533, 0.4132, 0.6597], ["O", 0.9889, 0.5536, 0.0148], ["Ti", 0.8522, 0.5694, 0.3044], ["O", 0.9252, 0.8616, 0.5635], ["O", 0.5048, 0.2081, 0.8755], ["O", 0.3858, 0.8679, 0.3073], ["O", 0.7299, 0.262, 0.929], ["O", 0.2778, 0.5803, 0.6738], ["O", 0.9142, 0.4299, 0.2434], ["O", 0.9635, 0.3262, 0.4549], ["Ga", 0.1978, 0.3431, 0.6992], ["O", 0.2163, 0.8623, 0.0913], ["O", 0.6576, 0.8437, 0.4898], ["Ti", 0.5043, 0.2184, 0.2704], ["O", 0.2467, 0.0296, 0.4644], ["O", 0.2264, 0.2567, 0.5543], ["O", 0.7964, 0.9597, 0.2508], ["Ti", 0.8559, 0.181, 0.9874], ["O", 0.824, 0.8981, 0.7516], ["O", 0.7348, 0.3134, 0.5536], ["Ti", 0.261, 0.8695, 0.414], ["O", 0.9924, 0.6541, 0.5853]]}, "run_times": ["r²SCAN and HSE06 on the channel's crystal in our DFT code (8 atoms): 8 s on 16 vCPUs (Intel Xeon).", "melt and quench of the insulator on the channel with PET-MAD, 10 runs (283 atoms): 1,093 to 3,606 s each on 16 vCPUs (AMD EPYC).", "r²SCAN relaxation of the stack in our DFT code, 10 runs (379 atoms): 223 to 860 s each on 16 vCPUs (Intel Xeon).", "melt, quench and vibrations of the glass with PET-MAD, on its energy's gradient, 6 runs (106 atoms): 3,658 to 5,012 s each on 4 vCPUs (AMD EPYC).", "r²SCAN relaxation of the glass in our DFT code, 6 runs (106 atoms): 174 to 737 s each on 16 vCPUs (AMD EPYC, Intel Xeon).", "levels of the glass in our DFT code, once with HSE06 and twice with dielectric-dependent PBE0, 6 runs (106 atoms): 296 to 1,195 s each on 16 vCPUs (AMD EPYC, Intel Xeon)."]}